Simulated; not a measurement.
{"formula": "CuCo5Se8", "space_group": "F-43m", "property": "relaxed structure and formation energy", "method": {"name": "r²SCAN", "program": "dft", "known_error": "On magnetic metals in our tests, it missed measured formation enthalpies by 0.08 eV per atom and volumes by 2% on average. Its competing phases and elements may have used any of our builds. Put on one zero, their energies agreed within 0.13 meV per atom in nine of ten, but about one magnetic run in fifty ended in another state."}, "notes": ["A learned potential took the relaxation's first steps, and DFT finished it. No distortion of lower symmetry was looked for, except any that an order of spins or orbitals brings, so the crystal may be unstable against one.", "The hull is built from a list of measured and predicted phases of these elements, in the same method. Most of those were relaxed by a learned potential and then loosely by DFT, which in a few left the potential's cell as it was.", "In our tests the cohesive energies of 22 transition metals missed by 0.4 eV per atom on average, and a compound carries its elements' errors in proportion.", "The states at the Fermi level are averaged over about 0.1 eV.", "A label such as Co1 counts that element's sites, in the structure's order.", "The formation energy is relative to fcc Cu, ferromagnetic fcc Co (lower in r²SCAN than its usual form) and trigonal Se.", "Our list of phases has no other structure of this formula, so none was compared.", "Without a U, r²SCAN can turn an insulating sulfide or selenide with moments into a metal, as r²SCAN did GaV₄S₈ in our tests, though most such metals had no gap in HSE06 either.", "r²SCAN can give a metal moments that are too large, or that the real one lacks, and can choose the wrong order."], "caution": "Some of these results are doubtful; see the notes after them.", "structure": {"cell": {"a": 9.963}, "sites": [["Cu", "4a", 0, 0, 0], ["Co", "4c", 0.25, 0.25, 0.25], ["Co", "16e", 0.6259, 0.6259, 0.6259], ["Se", "16e", 0.3861, 0.3861, 0.3861], ["Se", "16e", 0.8627, 0.8627, 0.8627]], "relaxed_in": "r²SCAN", "before_relaxation": {"source": "a calculated one, made by putting other elements into a structure from the Materials Project or the Crystallography Open Database and relaxing it with the learned potential PET-OMat", "space_group": "F-43m", "cell": {"a": 9.943}, "sites": [["Cu", "4a", 0, 0, 0], ["Co", "4c", 0.25, 0.25, 0.25], ["Co", "16e", 0.6252, 0.6252, 0.6252], ["Se", "16e", 0.3832, 0.3832, 0.3832], ["Se", "16e", 0.8623, 0.8623, 0.8623]]}}, "values": {"formation_energy_eV_per_atom": -0.351, "energy_above_hull_meV_per_atom": 0, "cohesive_energy_eV_per_atom": 3.76, "band_gap_eV": 0.0, "states_at_fermi_level_per_eV_per_atom": 0.26, "unenhanced_sommerfeld_coefficient_mJ_per_K2_per_mol_of_atoms": 0.61, "density_g_per_cm3": 6.65, "volume_Å3_per_atom": 17.66, "magnetic_order": "ferromagnetic", "kind_of_order_is_decided_in_this_method": true, "net_moment_μB_per_formula_unit": 2.01, "dimensions_of_bonding": 3, "is_polar": false, "nearest_neighbours_Å": {"Co–Se": 2.35, "Cu–Se": 2.37}, "neighbours": {"Cu": "4 Se at 2.37 Å [CuSe₄ tetrahedron]", "Co1": "4 Se at 2.35 Å [CoSe₄ tetrahedron]", "Co2": "6 Se (3 at 2.36 and 3 at 2.39 Å) [CoSe₆ octahedron, angles 84 to 96°]", "Se1": "4 Co (1 at 2.35 and 3 at 2.39 Å)", "Se2": "3 Co at 2.36 Å and 1 Cu at 2.37 Å"}, "shortest_distances_of_other_pairs_Å": {"Co–Co": 3.5}, "lowest_mixture_of_other_formulas": [{"formula": "Co3Se4", "space_group": "Fd-3m", "share_of_atoms": 0.5, "formation_energy_eV_per_atom": -0.339, "structure_is_from": "the Materials Project"}, {"formula": "CuCo2Se4", "space_group": "Fd-3m", "share_of_atoms": 0.5, "formation_energy_eV_per_atom": -0.361, "structure_is_by_analogy": true}], "energy_above_that_mixture_meV_per_atom": -1}, "notes_on_the_results": {"notes": ["Through its 4 Se, Cu shares corners with 12 Co. Through its 4 Se, Co1 shares corners with 12 Co (Co–Se–Co 121°). Through its 6 Se, Co2 shares edges with 6 Co, and corners with 3 Cu and 3 Co (Co–Se–Co 121°).", "The relaxed crystal is itself among the listed phases, one from OQMD.", "The Co ions lie on a symmetry axis and, by a rough count from the net moment, may have their d level partly filled. Uniform strains that split it led to no clearly lower state, but no run started from a Jahn–Teller distortion that alternates from ion to ion. So r²SCAN could have missed a gap that needs such a distortion, or an order of the orbitals or charges."]}, "run_times": {"relaxation_and_ground_state": ["The learned potential PET-OMat, first guess at the structure, which DFT may not use (14 atoms): 14 s on 4 vCPUs (AMD EPYC).", "r²SCAN single point, 21 runs (14 atoms): from 11 s (5×5×5 k-mesh, light settings) to 73 s (7×7×7 k-mesh, spin-polarised) on 4 vCPUs, summing to 11 min.", "r²SCAN single point, 11 runs (spin-polarised): from 15 s (14 atoms, 5×5×5 k-mesh, light settings) to 82 s (56 atoms, 64 k-points, light settings) on 16 vCPUs (AMD EPYC), summing to 6.9 min.", "r²SCAN single point (56 atoms, 128 k-points, spin-polarised): 7 s on one H100 GPU.", "r²SCAN relaxation (14 atoms, 6×6×6 k-mesh, spin-polarised, 5 steps): 17 s on 16 vCPUs (AMD EPYC).", "r²SCAN single point with band energies, 2 runs (14 atoms, 8×8×8 k-mesh, spin-polarised): 62 s (bands at 23 k-points) and 76 s (bands at 45 k-points) on 4 vCPUs (Intel Xeon).", "Together these used 2.8 vCPU-hours and 7 s of an H100."]}}